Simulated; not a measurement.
{"formula": "TlBa2OsO6", "space_group": "C2/m", "property": "band gap", "method": {"name": "HSE06, without phonons or spin–orbit coupling", "program": "dft", "known_error": "In our one test on a magnet of a 4d or 5d metal HSE06's gap was about 2 eV wider than the measured one, and in 44 magnetic insulators of 3d metals it missed by 0.7 eV on average."}, "notes": ["Whether the gap is direct is judged in the zone of the magnetic cell, which is twice as large as the crystal's primitive cell and folds its bands.", "Spin–orbit coupling, which is left out, may narrow this gap.", "In our tests on 202 insulators with thallium, it took 0.15 eV off the gap in the median, and up to 1.0.", "HSE06 with spin–orbit coupling isn't set up here for magnets.", "An atomic sphere holds only a third to three quarters of a 4d or 5d ion's spin.", "The remaining notes are on the crystal's structure and ground state.", "Without a U, r²SCAN can turn an insulating oxide or halide with moments into a metal.", "The magnetic orders were compared without spin–orbit coupling, which is strong on Os, and can change which is lowest.", "r²SCAN can give a metal moments that are too large, or that the real one lacks, and can choose the wrong order."], "caution": "Some of these results are doubtful; see the notes after them.", "values": {"band_gap_eV": 1.06, "gap_type": "indirect", "least_direct_gap_eV": 1.12, "band_gap_with_spin_orbit_eV": null, "sizes_of_the_largest_moments_within_atomic_spheres_μB": {"Os": 0.43}}, "structure": {"cell": {"a": 10.371, "b": 6.011, "c": 6.343, "beta": 121.98}, "sites": [["Tl", "2a", 0, 0, 0], ["Ba", "4i", 0.2403, 0, 0.7271], ["Os", "2d", 0, 0.5, 0.5], ["O", "4i", 0.3092, 0, 0.2085], ["O", "8j", 0.0666, 0.2762, 0.3651]], "relaxed_in": "r²SCAN", "starting_structure": "a calculated one from the Alexandria database"}, "ground_state": {"method": "r²SCAN", "program": "dft", "energy_above_hull_meV_per_atom": 55, "band_gap_eV": 0.0, "band_gap_with_spin_orbit_eV": 0.0, "magnetic_order": "antiferromagnetic", "kind_of_order_is_decided_in_this_method": false}, "notes_on_the_results": {"notes": ["HSE06 can hold up moments and open a false gap in a compound of a 4d or 5d metal that is really a metal, as many ruthenates and molybdates are.", "The structure was relaxed as a metal's, since r²SCAN leaves it no gap.", "The remaining notes are on the crystal's structure and ground state.", "The crystal's relaxation began in space group R-3 with 10 atoms in the primitive cell, and didn't keep that symmetry.", "The magnetic order is undecided, since the lowest states are too close to rank with confidence.", "Against the structure on which the magnetic orders were first compared, the lowest one's relaxation strains the crystal by up to 5.8% and shifts atoms by up to 0.46 Å.", "Spin–orbit coupling takes the ground state's density of states at the Fermi level from 0.19 to 0.27 per eV per atom."]}, "run_times": {"this_property": ["HSE06 single point with band energies, 2 runs (20 atoms, 60 k-points, spin-polarised): 2.2 min (bands at 7 k-points) and 2.3 min (bands at 11 k-points) on 32 vCPUs (Intel Xeon)."]}}